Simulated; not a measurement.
{"formula": "C10H4O2S2", "space_group": "P2_1/c", "property": "electric field gradients and quadrupole couplings", "method": {"name": "r²SCAN+rVV10", "program": "dft", "known_error": "In our tests on 74 crystals, 83 quadrupole couplings of various elements lay typically 10% from the measured ones, and within 25% four times in five, though small ones can be far off."}, "notes": ["The gradients are for atoms at rest. Vzz is the tensor's principal value of largest size. A coupling is the size of eQVzz/h, for the isotope's tabulated quadrupole moment Q (Stone, IAEA, INDC(NDS)-0833, 2021). A site's number counts its element's sites in the structure's order.", "Our tests had no ²H. Where water or a CH₃, NH₃ or NH₄ group turns, a measured coupling is an average, and can be far smaller."], "caution": "The crystal's structure or ground state is in some doubt; see the notes after the results.", "values": {"sites": {"C1": {"Vzz_1e21_V_per_m2": 2.04, "asymmetry": 0.21}, "C2": {"Vzz_1e21_V_per_m2": -2.57, "asymmetry": 0.09}, "C3": {"Vzz_1e21_V_per_m2": 2.75, "asymmetry": 0.4}, "C4": {"Vzz_1e21_V_per_m2": -2.08, "asymmetry": 0.13}, "C5": {"Vzz_1e21_V_per_m2": 4.13, "asymmetry": 0.13}, "H1": {"Vzz_1e21_V_per_m2": 2.9, "asymmetry": 0.07, "isotope": "2H", "quadrupole_coupling_size_MHz": 0.201, "highest_NQR_line_MHz": 0.154}, "H2": {"Vzz_1e21_V_per_m2": 2.75, "asymmetry": 0.04, "isotope": "2H", "quadrupole_coupling_size_MHz": 0.19, "highest_NQR_line_MHz": 0.144}, "O": {"Vzz_1e21_V_per_m2": -17.2, "asymmetry": 0.15, "Vzz_axis": "at 89° to its shortest bond (to C)", "isotope": "17O", "quadrupole_coupling_size_MHz": 10.7, "highest_NQR_line_MHz": 3.18}, "S": {"Vzz_1e21_V_per_m2": 15.0, "asymmetry": 0.23, "isotope": "33S", "quadrupole_coupling_size_MHz": 25.2, "highest_NQR_line_MHz": 12.7}}}, "structure": {"cell": {"a": 5.466, "b": 5.779, "c": 13.376, "beta": 103.33}, "sites": [["C", "4e", 0.0745, 0.2013, 0.4518], ["C", "4e", 0.0945, 0.5593, 0.6844], ["C", "4e", 0.1112, 0.1015, 0.8945], ["C", "4e", 0.1596, 0.6, 0.0845], ["C", "4e", 0.2532, 0.1045, 0.5414], ["H", "4e", 0.1207, 0.0789, 0.2402], ["H", "4e", 0.2785, -0.0055, 0.9112], ["O", "4e", 0.4618, 0.1878, 0.5771], ["S", "4e", 0.3309, 0.745, 0.1884]], "relaxed_in": "r²SCAN+rVV10", "starting_structure": "a measured one from the Crystallography Open Database"}, "ground_state": {"method": "r²SCAN+rVV10", "program": "dft", "energy_above_hull_meV_per_atom": 273, "magnetic_order": "none"}, "notes_on_the_results": {"notes": ["Among the atoms of O, Vzz lies along 2 different directions.", "By Löwdin's projections, O's p orbital along the axis of Vzz holds 1.85 electrons, and the two across it 1.44 each on average. These counts move charge from anions to cations, so they compare only between sites with like neighbours, and to about 0.03 electron. In our tests such counts followed large changes of a gradient, but not always those of about 10%.", "The remaining notes are on the crystal's structure and ground state.", "Its volume ends 7% smaller than in the measured structure from which it began. The calculation leaves out thermal and zero-point expansion.", "In our tests on crystals of molecules, so narrow a gap in r²SCAN+rVV10 was typically 25 to 40% narrower than HSE06's, which may itself be too narrow."]}, "run_times": {"this_property": ["r²SCAN+rVV10 single point with electric field gradients (36 atoms, 96 k-points): 12 s on 16 vCPUs (AMD EPYC).", "r²SCAN+rVV10 single point (36 atoms, 96 k-points): 22 s on 16 vCPUs (AMD EPYC).", "Together these used 9.1 vCPU-minutes."]}}